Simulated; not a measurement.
{"formula": "RbHgRhF6", "space_group": "P312", "property": "electric field gradients and quadrupole couplings", "method": {"name": "r²SCAN", "program": "dft", "known_error": "These runs use's own PAW data, which differ from the ground state's."}, "notes": ["The gradients are for atoms at rest. Vzz is the tensor's principal value of largest size. A coupling is the size of eQVzz/h, for the isotope's tabulated quadrupole moment Q (Stone, IAEA, INDC(NDS)-0833, 2021).", "Spin–orbit coupling is left out, which can move the gradients at and beside Hg. In our tests it moved some heavy elements' by next to nothing, and Bi's in Bi₂Se₃ by over half.", "We haven't compared a gradient at Hg with measurement, so the known error doesn't cover it.", "The remaining notes are on the crystal's structure and ground state.", "In our tests on compounds of Rh, Ir, Pd, Pt or Au with oxygen or a halogen, the gap in r²SCAN was typically 30 to 50% narrower than HSE06's, which may itself be too wide."], "structure": {"cell": {"a": 5.828, "c": 5.783}, "sites": [["Rb", "1a", 0, 0, 0], ["Hg", "1d", "1/3", "2/3", 0.5], ["Rh", "1f", "2/3", "1/3", 0.5], ["F", "6l", 0.3885, 0.0445, 0.6878]], "relaxed_in": "r²SCAN", "starting_structure": "a calculated one from the Alexandria database"}, "values": {"sites": {"Rb": {"Vzz_1e21_V_per_m2": -2.98, "asymmetry": 0.0, "isotope": "87Rb", "quadrupole_coupling_size_MHz": 9.61, "highest_NQR_line_MHz": 4.81}, "Hg": {"Vzz_1e21_V_per_m2": 16.5, "asymmetry": 0.0, "Vzz_axis": "along c", "isotope": "201Hg", "quadrupole_coupling_size_MHz": 154, "highest_NQR_line_MHz": 77.1}, "Rh": {"Vzz_1e21_V_per_m2": -2.1, "asymmetry": 0.0}, "F": {"Vzz_1e21_V_per_m2": 12.5, "asymmetry": 0.78}}}, "ground_state": {"method": "r²SCAN", "program": "dft", "energy_above_hull_meV_per_atom": 6, "magnetic_order": "none"}, "run_times": {"this_property": ["r²SCAN single point with electric field gradients (9 atoms, 7×7×7 k-mesh): 19 s on 4 vCPUs (Intel Xeon)."]}}